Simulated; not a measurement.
{"formula": "Cs2MnCl4", "space_group": "P2_1/m", "property": "magnetic ground state among collinear orders", "method": {"name": "r²SCAN+U+rVV10 (U = 1.7 eV on Mn)", "program": "dft", "known_error": "On oxides and halides with a U in our tests, it told rightly whether a magnet has a net moment or is an antiferromagnet in 158 of 184, missed measured ordered moments by 0.3 μB on average, and gave an order to 10 of 11 that really have none. Its competing phases and elements may have used any of our builds. Put on one zero, their energies agreed within 0.13 meV per atom in nine of ten, but about one magnetic run in fifty ended in another state."}, "notes": ["The moments are spins alone, and a site's is that within a sphere whose radius is about 0.4 of its atom's shortest bond.", "A label such as Cl1 counts that element's sites, in the structure's order.", "In our tests on five chlorides and bromides, the gap in r²SCAN with a U was up to 1.5 eV too narrow."], "caution": "Some of these results are doubtful; see the notes after them.", "structure": {"cell": {"a": 6.923, "b": 7.254, "c": 9.939, "beta": 111.24}, "sites": [["Cs", "2e", 0.1453, 0.25, 0.3963], ["Cs", "2e", 0.3098, 0.25, 0.9753], ["Mn", "2e", 0.6737, 0.25, 0.7654], ["Cl", "2e", 0.84, 0.25, 0.0237], ["Cl", "2e", 0.9163, 0.25, 0.6517], ["Cl", "4f", 0.5457, 0.4924, 0.2941]], "relaxed_in": "r²SCAN+U+rVV10 (U = 1.7 eV on Mn)", "starting_structure": "a calculated one from the Alexandria database"}, "values": {"magnetic_order": "antiferromagnetic", "kind_of_order_is_decided_in_this_method": false, "net_moment_μB_per_formula_unit": 0.0, "site_moments_μB": {"Mn": [4.29, -4.29], "Cl1": [0.03, -0.03], "Cl2": [0.03, -0.03], "Cl3": [0.04, -0.04]}, "list_of_orders": [{"order": "spins opposed in half of the Mn–Mn pairs at 6.13 Å, half at 6.33 Å and none at 6.92 Å", "energy_meV_per_magnetic_atom": -0.3}, {"order": "spins opposed in half of the Mn–Mn pairs at 6.13 Å, half at 6.33 Å and all at 6.92 Å", "energy_meV_per_magnetic_atom": -0.3}, {"order": "spins opposed in none of the Mn–Mn pairs at 6.13 Å, all at 6.33 Å and none at 6.92 Å", "energy_meV_per_magnetic_atom": -0.2}, {"order": "the ground state's order (spins opposed in all of the Mn–Mn pairs at 6.13 Å, all at 6.33 Å and none at 6.92 Å)", "energy_meV_per_magnetic_atom": -0.2}, {"order": "parallel spins", "energy_meV_per_magnetic_atom": 0}]}, "ground_state": {"method": "r²SCAN+U+rVV10", "program": "dft", "energy_above_hull_meV_per_atom": 39}, "notes_on_the_results": {"notes": ["By their coarse meshes of k-points, the list's energies can be several meV off.", "The lowest orders that were compared lie within 1 meV per magnetic atom of each other, so in this method the crystal would order only below about 10 K, if at all, unless other pairs of spins couple more strongly.", "The crystal lies 39 meV per atom above another structure of this formula, one from the Materials Project in space group I4/mmm.", "The magnetic order is undecided, since the lowest states are too close to rank with confidence. One of them has a net moment of 5.0 μB per formula unit, and the values are for another. Spins are opposed in all of the Mn–Mn pairs at 6.13 Å and in all at 6.33 Å. The spins form alternating (001) layers, 4.3 to 4.9 Å apart. With its spins parallel, the net moment is 5.00 μB per formula unit, which counts the spin outside the spheres too.", "This is the lowest state found from 15 collinear starts. The list's distances and energies, per Mn, are from rougher runs with fewer k-points, on the structure relaxed from parallel spins. With the full k-points, and relaxed only where that promised a gain, this state lies 0.2 meV per Mn below parallel spins. Relaxing this order promised next to no gain, so its structure is the one to which the parallel start relaxed. The order that is lowest in the list has no final run to set against this one, so the pattern of the opposed spins is in doubt. The gap depends on the order: in r²SCAN+U+rVV10 and on the same k-points, another state, with a net moment of 5.0 μB per formula unit, has a gap that is 0.16 eV narrower. In the rougher runs, an opposed order at −0.3 meV per Mn has a gap in r²SCAN+U+rVV10 that is 0.34 eV wider than parallel spins'. The list leaves out further states, from −0.2 up."]}}